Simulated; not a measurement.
{"formula": "SrGa12O19", "space_group": "P6_3mc", "property": "band gap", "method": {"name": "HSE06, without phonons or spin–orbit coupling, but for the values that name the coupling", "program": "dft", "known_error": "In our tests on 31 oxides and halides of Zn, Cd, Ga, In, Ge, Sn or Sb, HSE06's gap was nearly always narrower than the measured one, by 0.55 eV on average."}, "values": {"band_gap_eV": 3.98, "gap_type": "direct", "valence_top_at": "Γ", "conduction_bottom_at": "Γ", "least_direct_gap_eV": 3.98, "band_gap_with_spin_orbit_eV": 3.98}, "structure": {"cell": {"a": 5.797, "c": 22.816}, "sites": [["Sr", "2b", "1/3", "2/3", -0.0005], ["Ga", "2a", 0, 0, 0.0074], ["Ga", "2a", 0, 0, 0.251], ["Ga", "2b", "1/3", "2/3", 0.2781], ["Ga", "2b", "1/3", "2/3", 0.4409], ["Ga", "2b", "1/3", "2/3", 0.5609], ["Ga", "2b", "1/3", "2/3", 0.7237], ["Ga", "6c", 0.1678, 0.8322, 0.8605], ["Ga", "6c", 0.1688, 0.8312, 0.1418], ["O", "2a", 0, 0, 0.1003], ["O", "2a", 0, 0, 0.3996], ["O", "2b", "1/3", "2/3", 0.1956], ["O", "2b", "1/3", "2/3", 0.8061], ["O", "6c", 0.1552, 0.8448, 0.698], ["O", "6c", 0.1557, 0.8443, 0.3029], ["O", "6c", 0.1821, 0.8179, 0.5014], ["O", "6c", 0.4955, 0.5045, 0.1009], ["O", "6c", 0.4956, 0.5044, 0.9011]], "relaxed_in": "r²SCAN", "starting_structure": "a calculated one from the Materials Project"}, "ground_state": {"method": "r²SCAN", "program": "dft", "energy_above_hull_meV_per_atom": 0, "band_gap_eV": 2.89, "magnetic_order": "none"}, "notes_on_the_results": {"notes": ["Spin–orbit coupling doesn't change the gap in r²SCAN on this structure, and so is taken not to change HSE06's."]}, "run_times": {"this_property": ["HSE06 single point with band energies (64 atoms, 16 k-points, bands at 4 k-points): 70 s on 32 vCPUs (AMD EPYC).", "r²SCAN+SOC single point with band energies (64 atoms, 16 k-points, with a search for the band edges over many further k-points): 6.4 min on 16 vCPUs (AMD EPYC).", "Together these used 2.3 vCPU-hours.", "Of these, the runs added for a study of the band edges with spin–orbit coupling (methods run: r²SCAN+SOC) used 1.7 vCPU-hours.", "A calculation may also rest on runs that weren't added for it."]}}